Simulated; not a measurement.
{"material": "ZrO2 with Sc on 3.12% of the cation sites and Cl on 1.56% of the anion sites, stress-free", "wanted": "its permittivity, stiffness and piezoelectric constants", "series": ["ZrO2 with 1 Sc on cation sites and 1 X on anion sites, in a cell of 32 formula units, stress-free: the element X changes", "Fluorite oxides with 1 Sc on cation sites and 1 Cl on anion sites, in a cell of 32 formula units, stress-free: the host changes", "ZrO2 with 1 X on cation sites and 1 Cl on anion sites, in a cell of 32 formula units, stress-free: the element X changes", "ZrO2 with n Sc on cation sites and n Cl on anion sites, in a cell of 32 formula units, stress-free: the number n changes"], "method": "Plane-wave PAW DFT in our DFT code, at 0 K, in a neutral periodic cell of 32 formula units, Zr31ScO63Cl, with a smooth cutoff centred at 570 eV (510 in HSE06). Structures were searched with the learned potential PET-MAD, and relaxed on the forces of r²SCAN+rVV10. The cations are in one fixed quasi-random arrangement. Vacancies and guest anions are on the lowest sites that a search of each stress-free phase found. The search for the tetragonal phase leans against forms in which Hf and Zr lose their eighth bond, so such a form can lie lower. The cell's edges are relaxed and its angles held, but for the monoclinic one. Values in r²SCAN, PBEsol, LDA and HSE06 are each relaxed again in that functional, on its own lattice. Gaps are between the last filled and the first empty level on four k-points that include Γ, after a search for lower electronic states. Optical permittivities and Born charges are by perturbation theory, on k-points that our DFT code refines. The ions' harmonic response, the stiffness and the Berry phases are by finite differences on the k-point (¼, ¼, ¼), and in HSE06 on those four points.", "definitions": "Permittivities are relative and at fixed strain, stiffnesses are at fixed field, and piezoelectric constants are the proper ones. All are those of one domain, with no part from moving walls, hopping defects or a change of phase. Axes 1, 2 and 3 are x, y and z, which lie along or near each cell's a, b and c. In the polar phase a is the long axis, and c points along the polarisation as counted from the fluorite structure. The tetragonal phase has a cell like the fluorite's, and its fourfold axis is that of its largest shift, which is usually a. d33f is along c, with the plane across it clamped. A mean is a third of the trace. The effective polar frequency is that at which one vibration with all the Born charges' strength would give the ions' part of the permittivity. The shifts are means along axis 3, for a field or a strain along it, and linearity is tested only there. Coordinations are Hoppe's effective ones.", "known_errors": ["Mean errors of r²SCAN+rVV10 against measurements at room temperature, with marks that were set beforehand: monoclinic and polar fluorites' static permittivity, 17% on 4 values (mark 25%); bulk yttria-stabilised zirconia's static permittivity, 21% on 4 values (mark 20%) and 44% on 1 change with doping, which misses; doped tetragonal and cubic films' static permittivity, 41% on 6 values (mark 25%), which misses; yttria-stabilised zirconia's optical permittivity, 9% on 1 value (mark 10%).", "For HfO2 and its alloys alone, the sizes were off by these amounts: static permittivity −31 to +145% (8 values).", "For ZrO2 and its alloys alone, the sizes were off by these amounts: static permittivity −11 to +27% (6 values); optical permittivity +9% (1 value).", "Laboratories differ by up to about half on these permittivities. Stiffnesses, piezoelectric constants, strained films and uncompensated vacancies weren't checked against measurements.", "Against denser k-meshes, in one or two doped cells, the semilocal permittivities, stiffnesses and e33 moved by 0.2% at most, and the shears' e by under 2%, but the one k-point splits tetragonal HfO2's two equal principal values by up to 6%.", "In 16 polar cells VASP, along our DFT code's patterns of shifts, differed on average by 2.9% in the ions' part of ε33, 3.7% in e33 and 0.6% in C33.", "In 3 doped hafnias, the standard deviation between two or three quasi-random arrangements was 0 to 2% in the monoclinic phase's mean static permittivity, 1 to 5% in the polar one's, 18 to 39% in the tetragonal one's and 7 to 43% in e33.", "In 5 doped zirconias, the standard deviation between two or three quasi-random arrangements was 0 to 1% in the monoclinic phase's mean static permittivity, 1 to 10% in the polar one's, 2 to 7% in the tetragonal one's and 3 to 32% in e33."], "doubts": ["Some of these results are doubtful; see the notes after them."], "phases": {"polar orthorhombic (Pca2₁)": {"mean_static_permittivity": {"r²SCAN+rVV10": 25.3, "r²SCAN": 26.3, "PBEsol": 26.6, "LDA": 24.7, "HSE06": 25.2}, "static_permittivity_11_22_33": {"r²SCAN+rVV10": [21.7, 26.8, 27.4], "r²SCAN": [22.3, 28.0, 28.5], "PBEsol": [22.9, 28.8, 28.1], "LDA": [21.5, 26.6, 25.9], "HSE06": [21.4, 26.9, 27.5]}, "mean_optical_permittivity": {"r²SCAN+rVV10": 5.08, "r²SCAN": 5.05, "PBEsol": 5.54, "LDA": 5.52, "HSE06": 4.7}, "e33_C_per_m2": {"r²SCAN+rVV10": -1.73, "r²SCAN": -1.6, "PBEsol": -1.64, "LDA": -1.84, "HSE06": -1.58}, "e31_C_per_m2": {"r²SCAN+rVV10": -1.78, "r²SCAN": -2.14, "PBEsol": -1.67, "LDA": -1.28, "HSE06": -2.28}, "e32_C_per_m2": {"r²SCAN+rVV10": -1.98, "r²SCAN": -2.01, "PBEsol": -1.86, "LDA": -1.76, "HSE06": -1.93}, "e15_C_per_m2": {"r²SCAN+rVV10": -0.3, "r²SCAN": -0.36, "PBEsol": -0.3, "LDA": -0.22, "HSE06": -0.4}, "e24_C_per_m2": {"r²SCAN+rVV10": 0.7, "r²SCAN": 0.7, "PBEsol": 0.75, "LDA": 0.74, "HSE06": 0.61}, "d33_pm_per_V": {"r²SCAN+rVV10": -2.9, "r²SCAN": -2.3, "PBEsol": -2.8, "LDA": -3.8, "HSE06": -2.1}, "d31_pm_per_V": {"r²SCAN+rVV10": -2.8, "r²SCAN": -4.5, "PBEsol": -2.6, "LDA": -0.9, "HSE06": -5.3}, "d32_pm_per_V": {"r²SCAN+rVV10": -3.3, "r²SCAN": -3.1, "PBEsol": -3.2, "LDA": -3.0, "HSE06": -2.6}, "d15_pm_per_V": {"r²SCAN+rVV10": -3.4, "r²SCAN": -4.5, "PBEsol": -3.6, "LDA": -2.4, "HSE06": -5.1}, "d24_pm_per_V": {"r²SCAN+rVV10": 8.3, "r²SCAN": 8.5, "PBEsol": 9.6, "LDA": 8.9, "HSE06": 7.1}, "d33f_pm_per_V": {"r²SCAN+rVV10": -4.83, "r²SCAN": -4.42, "PBEsol": -4.71, "LDA": -5.14, "HSE06": -4.19}, "C11_C22_C33_GPa": {"r²SCAN+rVV10": [366, 374, 359], "r²SCAN": [340, 372, 363], "PBEsol": [356, 362, 348], "LDA": [394, 380, 357], "HSE06": [334, 388, 377]}, "C23_C13_C12_GPa": {"r²SCAN+rVV10": [120, 102, 142], "r²SCAN": [119, 92, 128], "PBEsol": [120, 103, 141], "LDA": [128, 120, 162], "HSE06": [122, 87, 125]}, "C44_C55_C66_GPa": {"r²SCAN+rVV10": [84, 87, 122], "r²SCAN": [83, 80, 117], "PBEsol": [79, 82, 117], "LDA": [84, 92, 127], "HSE06": [86, 79, 117]}, "Hill_bulk_and_shear_moduli_GPa": {"r²SCAN+rVV10": [202, 106], "r²SCAN": [194, 103], "PBEsol": [199, 100], "LDA": [216, 107], "HSE06": [195, 105]}, "gap_eV": {"r²SCAN+rVV10": 4.34, "r²SCAN": 4.34, "PBEsol": 3.81, "LDA": 3.84, "HSE06": 5.51}, "lattice_constants_A": {"r²SCAN+rVV10": [5.284, 5.073, 5.093], "r²SCAN": [5.301, 5.084, 5.109], "PBEsol": [5.269, 5.062, 5.08], "LDA": [5.226, 5.028, 5.038], "HSE06": [5.283, 5.07, 5.095]}, "what_explains_them_in_r²SCAN+rVV10": {"volume_per_cation_site_A3": 34.13, "density_g_per_cm3": 5.954, "by_element": {"Sc": {"coordination": 6.1, "bond_A": 2.138, "bader_charge_e": 2.07, "mean_born_charge_e": 3.85, "shift_against_O_pm_per_MV_per_cm": 1.32, "shift_against_O_pm_per_percent_of_strain": -1.94}, "Zr": {"coordination": 6.7, "bond_A": 2.149, "bader_charge_e": 2.69, "mean_born_charge_e": 5.37, "shift_against_O_pm_per_MV_per_cm": 0.9, "shift_against_O_pm_per_percent_of_strain": -1.21}, "O": {"coordination": 3.4, "bond_A": 2.146, "bader_charge_e": -1.34, "mean_born_charge_e": -2.69}, "Cl": {"coordination": 3.0, "bond_A": 2.444, "bader_charge_e": -0.69, "mean_born_charge_e": -1.15, "shift_against_O_pm_per_MV_per_cm": -0.73, "shift_against_O_pm_per_percent_of_strain": 1.87}}, "largest_shear_stress_that_the_held_shape_leaves_GPa": 1.3, "anions'_mean_polar_shift_A": 0.297, "vacancies'_and_guest_anions'_sites": [{"what": "Cl", "bonded_sites": ["Sc", "Zr", "Zr"], "nearest_dopant_A": 2.0}], "effective_polar_frequency_per_cm": 302, "ions'_part_of_the_permittivity_33": {"linear": 22.4, "between fields of ±1 MV/cm": 22.4}, "with_the_ions_clamped": {"e33_C_per_m2": 0.64, "C33_GPa": 412}, "ions'_part_of_e33_C_per_m2": {"linear": -2.37, "between strains of ±0.5%": -2.37}}}, "tetragonal (P4₂/nmc)": {"mean_static_permittivity": {"r²SCAN+rVV10": 62.6, "r²SCAN": 35.8, "PBEsol": 77.3, "LDA": 47.5, "HSE06": 27.8}, "static_permittivity's_principal_values": {"r²SCAN+rVV10": [18.2, 81.6, 88.0], "r²SCAN": [18.1, 44.3, 45.1], "PBEsol": [19.4, 94.1, 118.2], "LDA": [19.9, 61.1, 61.4], "HSE06": [17.6, 32.1, 33.8]}, "mean_optical_permittivity": {"r²SCAN+rVV10": 5.07, "r²SCAN": 4.99, "PBEsol": 5.54, "LDA": 5.56, "HSE06": 4.62}, "Hill_bulk_and_shear_moduli_GPa": {"r²SCAN+rVV10": [180, 54]}, "gap_eV": {"r²SCAN+rVV10": 4.43, "r²SCAN": 4.52, "PBEsol": 3.86, "LDA": 3.79, "HSE06": 5.71}, "lattice_constants_A": {"r²SCAN+rVV10": [5.247, 5.104, 5.104], "r²SCAN": [5.276, 5.116, 5.116], "PBEsol": [5.225, 5.092, 5.092], "LDA": [5.153, 5.053, 5.053], "HSE06": [5.277, 5.114, 5.128]}, "share_of_Hf_and_Zr_with_eight_bonds_of_those_that_vacancies_allow": {"r²SCAN+rVV10": 0.9, "r²SCAN": 0.58, "PBEsol": 0.9, "LDA": 0.97, "HSE06": 0.45}, "what_explains_them_in_r²SCAN+rVV10": {"volume_per_cation_site_A3": 34.17, "density_g_per_cm3": 5.947, "by_element": {"Sc": {"coordination": 5.4, "bond_A": 2.065, "bader_charge_e": 2.07, "mean_born_charge_e": 3.95, "shift_against_O_pm_per_MV_per_cm": 1.86}, "Zr": {"coordination": 6.4, "bond_A": 2.145, "bader_charge_e": 2.69, "mean_born_charge_e": 5.42, "shift_against_O_pm_per_MV_per_cm": 3.4}, "O": {"coordination": 3.2, "bond_A": 2.143, "bader_charge_e": -1.35, "mean_born_charge_e": -2.71}, "Cl": {"coordination": 3.7, "bond_A": 2.528, "bader_charge_e": -0.7, "mean_born_charge_e": -1.2, "shift_against_O_pm_per_MV_per_cm": -2.17}}, "largest_shear_stress_that_the_held_shape_leaves_GPa": 0.8, "anions'_mean_tetragonal_shift_along_a_b_c_A": [0.29, 0.01, 0.01], "vacancies'_and_guest_anions'_sites": [{"what": "Cl", "bonded_sites": ["Sc", "Zr", "Zr", "Zr"], "nearest_dopant_A": 2.1}], "effective_polar_frequency_per_cm": 180, "ions'_part_of_the_permittivity_33": {"linear": 79.6, "between fields of ±1 MV/cm": 79.4}}}, "monoclinic (P2₁/c)": {"mean_static_permittivity": {"r²SCAN+rVV10": 20.2, "r²SCAN": 20.6, "PBEsol": 21.1, "LDA": 19.9, "HSE06": 19.7}, "static_permittivity's_principal_values": {"r²SCAN+rVV10": [16.5, 21.2, 22.8], "r²SCAN": [16.9, 21.7, 23.2], "PBEsol": [17.2, 22.1, 24.0], "LDA": [16.2, 20.7, 22.6], "HSE06": [16.5, 20.6, 22.0]}, "mean_optical_permittivity": {"r²SCAN+rVV10": 4.93, "r²SCAN": 4.9, "PBEsol": 5.35, "LDA": 5.35, "HSE06": 4.55}, "Hill_bulk_and_shear_moduli_GPa": {"r²SCAN+rVV10": [169, 95]}, "gap_eV": {"r²SCAN+rVV10": 4.23, "r²SCAN": 4.16, "PBEsol": 3.62, "LDA": 3.67, "HSE06": 5.25}, "lattice_constants_A": {"r²SCAN+rVV10": [5.259, 5.13, 5.259], "r²SCAN": [5.3, 5.154, 5.257], "PBEsol": [5.268, 5.13, 5.239], "LDA": [5.212, 5.087, 5.207], "HSE06": [5.297, 5.153, 5.23]}, "what_explains_them_in_r²SCAN+rVV10": {"angles_deg": [90.0, 90.0, 99.0], "volume_per_cation_site_A3": 35.04, "density_g_per_cm3": 5.8, "by_element": {"Sc": {"coordination": 6.5, "bond_A": 2.162, "bader_charge_e": 2.08, "mean_born_charge_e": 3.86, "shift_against_O_pm_per_MV_per_cm": 0.62}, "Zr": {"coordination": 6.7, "bond_A": 2.145, "bader_charge_e": 2.68, "mean_born_charge_e": 5.3, "shift_against_O_pm_per_MV_per_cm": 0.58}, "O": {"coordination": 3.4, "bond_A": 2.144, "bader_charge_e": -1.34, "mean_born_charge_e": -2.65}, "Cl": {"coordination": 3.1, "bond_A": 2.483, "bader_charge_e": -0.7, "mean_born_charge_e": -1.17, "shift_against_O_pm_per_MV_per_cm": 0.18}}, "largest_shear_stress_that_the_held_shape_leaves_GPa": 1.0, "vacancies'_and_guest_anions'_sites": [{"what": "Cl", "bonded_sites": ["Sc", "Zr", "Zr"], "nearest_dopant_A": 2.1}], "effective_polar_frequency_per_cm": 343, "ions'_part_of_the_permittivity_33": {"linear": 16.2, "between fields of ±1 MV/cm": 16.2}}}}, "changes": {"from": "ZrO2, stress-free", "the polar phase's mean static permittivity": {"r²SCAN+rVV10": 0.3, "r²SCAN": 0.5, "PBEsol": 0.2, "LDA": 0.2, "HSE06": 0.4, "methods_agree_on_the_sign": "too close to tell"}, "the polar phase's e33, in C/m²": {"r²SCAN+rVV10": -0.07, "r²SCAN": -0.12, "PBEsol": -0.08, "LDA": -0.06, "HSE06": -0.17, "methods_agree_on_the_sign": "yes"}, "the polar phase's d33 with its plane clamped, in pm/V": {"r²SCAN+rVV10": -0.4, "r²SCAN": -0.52, "PBEsol": -0.42, "LDA": -0.38, "HSE06": -0.63, "methods_agree_on_the_sign": "yes"}, "the tetragonal phase's mean static permittivity": {"r²SCAN+rVV10": 13.9, "r²SCAN": -21.0, "PBEsol": 25.8, "LDA": 7.3, "HSE06": -24.5, "methods_agree_on_the_sign": "no"}, "the monoclinic phase's mean static permittivity": {"r²SCAN+rVV10": 0.4, "r²SCAN": 0.5, "PBEsol": 0.5, "LDA": 0.4, "HSE06": 0.5, "methods_agree_on_the_sign": "yes"}}, "r²SCAN+rVV10_structure_of_the_polar_phase": {"cell_A": [[10.568, 0.0, 0.0], [0.0, 10.147, 0.0], [0.0, 0.0, 10.185]], "fractional_positions": {"Sc": "0.9686 0.9550 0.9879", "Zr": "0.9833 0.9935 0.4997; 0.0153 0.7558 0.7464; 0.0151 0.7593 0.2505; 0.9863 0.4888 0.0017; 0.9825 0.4936 0.5068; 0.0173 0.2542 0.7527; 0.0127 0.2700 0.2688; 0.7659 0.9915 0.7479; 0.7658 0.9927 0.2465; 0.7298 0.7550 0.0017; 0.7352 0.7597 0.4986; 0.7671 0.4889 0.7540; 0.7646 0.4936 0.2497; 0.7353 0.2537 0.0021; 0.7335 0.2584 0.5012; 0.4837 0.9914 0.9995; 0.4835 0.9925 0.4990; 0.5157 0.7595 0.7486; 0.5138 0.7626 0.2516; 0.4899 0.4951 0.9978; 0.4851 0.4929 0.4992; 0.5181 0.2580 0.7485; 0.5163 0.2588 0.2503; 0.2637 0.9916 0.7499; 0.2620 0.9932 0.2486; 0.2332 0.7594 0.9996; 0.2349 0.7610 0.4990; 0.2656 0.4947 0.7476; 0.2668 0.4954 0.2497; 0.2533 0.2699 0.9948; 0.2361 0.2601 0.5021", "O": "0.8603 0.8435 0.8680; 0.8843 0.8556 0.6211; 0.8664 0.8593 0.3729; 0.8751 0.8426 0.1252; 0.9367 0.5847 0.8176; 0.8163 0.5919 0.5730; 0.9332 0.5908 0.3211; 0.8142 0.5845 0.0651; 0.8690 0.3511 0.8789; 0.8837 0.3544 0.6285; 0.8652 0.3604 0.3809; 0.8855 0.3566 0.1323; 0.9345 0.0809 0.8048; 0.8129 0.0886 0.5648; 0.9319 0.0953 0.3193; 0.8093 0.0801 0.0638; 0.6147 0.8927 0.8745; 0.6340 0.8937 0.6233; 0.6154 0.8957 0.3744; 0.6292 0.8946 0.1250; 0.6799 0.6551 0.8215; 0.5666 0.6611 0.5677; 0.6836 0.6622 0.3181; 0.5650 0.6606 0.0729; 0.6188 0.3917 0.8752; 0.6349 0.3947 0.6249; 0.6160 0.3950 0.3746; 0.6363 0.3930 0.1247; 0.6844 0.1596 0.8178; 0.5655 0.1609 0.5680; 0.6835 0.1617 0.3170; 0.5635 0.1612 0.0680; 0.3648 0.8577 0.8745; 0.3839 0.8573 0.6239; 0.3647 0.8586 0.3737; 0.3816 0.8583 0.1243; 0.4340 0.5927 0.8188; 0.3163 0.5917 0.5678; 0.4341 0.5923 0.3198; 0.3166 0.5901 0.0671; 0.3733 0.3607 0.8699; 0.3850 0.3571 0.6227; 0.3655 0.3572 0.3724; 0.3898 0.3610 0.1221; 0.4339 0.0918 0.8197; 0.3158 0.0903 0.5677; 0.4322 0.0912 0.3184; 0.3139 0.0946 0.0688; 0.1142 0.8889 0.8718; 0.1339 0.8954 0.6229; 0.1151 0.8962 0.3742; 0.1318 0.8905 0.1248; 0.1842 0.6602 0.8167; 0.0677 0.6615 0.5676; 0.1844 0.6626 0.3180; 0.0655 0.6575 0.0689; 0.1223 0.3958 0.8776; 0.1334 0.3947 0.6275; 0.1177 0.4014 0.3812; 0.1383 0.3901 0.1290; 0.1909 0.1653 0.8110; 0.0647 0.1642 0.5645; 0.1813 0.1632 0.3184", "Cl": "0.0503 0.1619 0.0480"}}, "notes_on_the_results": {"doubts": ["In r²SCAN and HSE06 the tetragonal cell has distorted with the cell's own period, and only 45 to 58% of the Hf and Zr that could have eight bonds keep them. That can halve its permittivity. The other methods are in a less distorted form.", "The methods disagree widely on the tetragonal phase's mean static permittivity: from 27.8 to 77.3.", "The tetragonal phase's atoms moved further after its cell was relaxed, which leaves a stress of 1.5 GPa in r²SCAN."]}, "run_times": ["one phase's search with PET-MAD, and its r²SCAN+rVV10 relaxations in our DFT code, 6 runs (96 atoms): 595 to 1,644 s each on 8 vCPUs (AMD EPYC, Intel Xeon).", "r²SCAN+rVV10 relaxations and responses to fields and strains, for 3 phases, in our DFT code (96 atoms): 4,357 s on 16 vCPUs (Intel Xeon).", "the phases relaxed again in r²SCAN, in our DFT code, with steps from PET-MAD (96 atoms): 778 s on 8 vCPUs (Intel Xeon).", "r²SCAN relaxations and responses to fields and strains, for 3 phases, in our DFT code (96 atoms): 1,588 s on 16 vCPUs (Intel Xeon).", "the phases relaxed again in PBEsol, in our DFT code, with steps from PET-MAD (96 atoms): 244 s on 8 vCPUs (AMD EPYC).", "PBEsol relaxations and responses to fields and strains, for 3 phases, in our DFT code (96 atoms): 1,346 s on 16 vCPUs (Intel Xeon).", "the phases relaxed again in LDA, in our DFT code, with steps from PET-MAD (96 atoms): 195 s on 8 vCPUs (Intel Xeon).", "LDA relaxations and responses to fields and strains, for 3 phases, in our DFT code (96 atoms): 1,963 s on 16 vCPUs (Intel Xeon).", "HSE06 relaxations and responses to fields and strains, for 3 phases, in our DFT code (96 atoms): 339 s on one H100."]}